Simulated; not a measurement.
{"material": "Zn₀.₉₃₇₅Cd₀.₀₆₂₅S₀.₅₆₂₅Se₀.₄₃₇₅/Ge on Ge(110)", "family": "junctions between semiconductors of different families", "design": {"substrate": "Ge", "face": "110", "first": "Zn0.9375Cd0.0625S0.5625Se0.4375", "second": "Ge"}, "junction": "Zn₀.₉₃₇₅Cd₀.₀₆₂₅S₀.₅₆₂₅Se₀.₄₃₇₅/Ge on Ge(110)", "substrate": "Ge", "face": "110", "method": "VASP. Each layer is strained to the substrate's lattice and relaxed in r²SCAN+rVV10. Its band edges are HSE06's, plus the shift that spin–orbit coupling gives the valence edge in r²SCAN. A superlattice of the two, relaxed in r²SCAN, lines them up. An alloy's conduction edge is the centre of its lowest unfolded valley. Its valence edge comes from the centre of its cell's three top levels, split again by the standard three-band formula, with its parents' calculated splitting under this strain and the cell's own strength of spin–orbit coupling.", "check_against_measurements": {"summary": "Against 14 measured junctions between families, the barrier for holes missed by 0.38 eV on average and by up to 0.75. Ten have germanium or its tin alloy as one side, six of them from one laboratory, and all ten steps came out too large in size. Only two join a III–V to a II–VI, and both came out about 0.2 eV too small. The other two, with silicon and copper chloride, came out 0.6 eV too small, and silicon-rich layers were left out of these rules after that was seen. Ten were measured on (001), where the offset depends on the interface's make-up, and all were calculated on (110). Barriers for electrons missed by 0.34 on average, their changes were no better than predicting none, and the gaps weren't scored.", "properties": {"barrier for holes": {"bar": "missed, with values 0.38 eV off on average against a bar of 0.34, though its error in a change is 0.17 where predicting no change has 0.49", "least_change_taken_as_resolved": "0.65 eV"}}, "failed": {"barrier for electrons": "an error in a change of 0.34 eV, against a bar of 0.17 and 0.33 for predicting no change"}}, "limits": "The atoms are at rest and the interfaces abrupt. Each layer is taken as coherent and uniform, whether or not it could be grown so. This method's gaps are mostly too small, by up to about 0.3 eV in cubic III–V compounds, 0.5 in cubic II–VI ones and 0.9 in ZnO, so it can close a narrow gap that is really open. Real interfaces between families mix and dope each other, which is left out. Against the centre of the top levels in cells of 256 atoms, in r²SCAN without spin–orbit coupling, an alloy's valence edge was mostly within 0.04 eV, but up to 0.12 too low in alloys of very unlike anions, whose highest, partly localised level lay up to 0.18 above it. The small cell also mixes the valleys, so the conduction edge can lie 0.3 eV above the cell's lowest level, and is then uncertain by about 0.1.", "definition": "A barrier is the step in energy that a carrier meets in passing from the first layer into the second, as the mean of the superlattice's two interfaces. For electrons it is the second layer's conduction edge less the first's, and for holes the first layer's valence edge less the second's.", "barriers_eV": {"HSE06": {"electrons": 0.04, "holes": -1.699}, "HSE06 with spin–orbit coupling": {"electrons": 0.04, "holes": -1.757}}, "alignment_as_calculated": "of type II, with electrons in the first layer and holes in the second, whose edges lie 0.68 eV apart, though its smaller barrier is near enough to zero for the method's error to change the type", "first_layer": {"material": "Zn0.9375Cd0.0625S0.5625Se0.4375", "cell": "one special quasirandom structure of 32 atoms", "unstrained_a_by_Vegards_law_A": 5.522, "mean_strain_in_plane_percent": 2.32, "strain_along_growth_axis_percent": -1.68, "mean_tensile_stress_in_plane_GPa": 3.1, "mean_bond_lengths_A": {"Cd–S": 2.518, "Cd–Se": 2.606, "Zn–S": 2.368, "Zn–Se": 2.459}, "band_gap_eV": {"HSE06": 2.471, "HSE06 with spin–orbit coupling": 2.433}, "HSE06_valleys_above_conduction_edge_eV": {"Γ": [0.0], "L": [1.2, 1.21, 1.49, 1.47], "X": [1.43, 1.44, 1.39], "Δ": [1.57, 1.57, 1.52]}, "splitting_of_top_two_valence_bands_from_its_parents_under_this_strain_eV": 0.181, "small_cells_own_highest_level_above_the_valence_edge_eV": 0.049, "structure_before_relaxing": {"cell_A": [[7.99, 0.0, 0.0], [0.0, 11.3, 0.0], [0.0, 0.0, 7.703]], "symbols": ["Zn", "S", "Zn", "S", "Zn", "S", "Zn", "S", "Zn", "S", "Zn", "S", "Cd", "Se", "Zn", "S", "Zn", "S", "Zn", "S", "Zn", "Se", "Zn", "Se", "Zn", "Se", "Zn", "Se", "Zn", "Se", "Zn", "Se"], "positions_A": [[0.0, 0.0, 0.963], [0.0, 1.412, 2.888], [1.998, 2.825, 2.888], [1.998, 4.238, 0.963], [0.0, 0.0, 4.814], [0.0, 1.412, 6.74], [1.998, 2.825, 6.74], [1.998, 4.238, 4.814], [0.0, 5.65, 0.963], [0.0, 7.062, 2.888], [1.998, 8.475, 2.888], [1.998, 9.888, 0.963], [0.0, 5.65, 4.814], [0.0, 7.062, 6.74], [1.998, 8.475, 6.74], [1.998, 9.888, 4.814], [3.995, 0.0, 0.963], [3.995, 1.412, 2.888], [5.993, 2.825, 2.888], [5.993, 4.238, 0.963], [3.995, 0.0, 4.814], [3.995, 1.412, 6.74], [5.993, 2.825, 6.74], [5.993, 4.238, 4.814], [3.995, 5.65, 0.963], [3.995, 7.062, 2.888], [5.993, 8.475, 2.888], [5.993, 9.888, 0.963], [3.995, 5.65, 4.814], [3.995, 7.062, 6.74], [5.993, 8.475, 6.74], [5.993, 9.888, 4.814]]}, "structure_after_relaxing": {"cell_A": [[7.99, 0.0, 0.0], [0.0, 11.3, 0.0], [0.0, 0.0, 7.678]], "symbols": ["Zn", "S", "Zn", "S", "Zn", "S", "Zn", "S", "Zn", "S", "Zn", "S", "Cd", "Se", "Zn", "S", "Zn", "S", "Zn", "S", "Zn", "Se", "Zn", "Se", "Zn", "Se", "Zn", "Se", "Zn", "Se", "Zn", "Se"], "positions_A": [[0.073, 0.058, 0.966], [0.028, 1.449, 2.868], [2.016, 2.771, 2.852], [1.978, 4.22, 0.981], [0.061, 0.072, 4.794], [0.039, 1.443, 6.731], [1.961, 2.831, 6.749], [2.088, 4.103, 4.784], [0.016, 5.587, 1.018], [0.028, 7.165, 2.764], [1.945, 8.541, 2.86], [1.985, 9.963, 0.981], [0.062, 5.606, 4.735], [0.028, 7.163, 6.817], [2.012, 8.613, 6.732], [1.977, 9.949, 4.776], [3.92, -0.018, 1.028], [3.967, 1.422, 2.858], [5.977, 2.703, 2.8], [6.019, 4.22, 0.983], [3.929, 0.002, 4.733], [3.979, 1.419, 6.742], [6.06, 2.761, 6.808], [5.905, 4.12, 4.787], [3.987, 5.513, 0.965], [3.961, 7.067, 2.87], [6.039, 8.421, 2.861], [6.0, 9.973, 0.978], [3.919, 5.559, 4.797], [3.955, 7.064, 6.728], [5.965, 8.485, 6.727], [6.007, 9.952, 4.775]]}}, "second_layer": {"material": "Ge", "cell": "four atoms", "unstrained_a_by_Vegards_law_A": 5.65, "mean_strain_in_plane_percent": 0.0, "strain_along_growth_axis_percent": -0.0, "mean_tensile_stress_in_plane_GPa": -0.1, "mean_bond_lengths_A": {"Ge–Ge": 2.447}, "band_gap_eV": {"HSE06": 0.812, "HSE06 with spin–orbit coupling": 0.716}, "HSE06_valleys_above_conduction_edge_eV": {"L": [-0.0, -0.0, 0.0, 0.0], "Γ": [0.09], "Δ": [0.24, 0.24, 0.24], "X": [0.44, 0.44, 0.44]}, "r2SCAN_splitting_of_top_two_valence_bands_eV": 0.0, "structure_before_relaxing": {"cell_A": [[3.995, 0.0, 0.0], [0.0, 5.65, 0.0], [0.0, 0.0, 3.995]], "symbols": ["Ge", "Ge", "Ge", "Ge"], "positions_A": [[0.0, 0.0, 0.999], [0.0, 1.412, 2.996], [1.998, 2.825, 2.996], [1.998, 4.238, 0.999]]}, "structure_after_relaxing": {"cell_A": [[3.995, 0.0, 0.0], [0.0, 5.65, 0.0], [0.0, 0.0, 3.995]], "symbols": ["Ge", "Ge", "Ge", "Ge"], "positions_A": [[0.0, 0.0, 0.999], [0.0, 1.412, 2.996], [1.998, 2.825, 2.996], [1.998, 4.238, 0.999]]}}, "superlattice_before_relaxing": {"cell_A": [[7.99, 0.0, 0.0], [0.0, 11.3, 0.0], [0.0, 0.0, 31.337]], "symbols": ["Zn", "S", "Zn", "S", "Zn", "S", "Zn", "S", "Zn", "S", "Zn", "S", "Cd", "Se", "Zn", "S", "Zn", "S", "Zn", "S", "Zn", "Se", "Zn", "Se", "Zn", "Se", "Zn", "Se", "Zn", "Se", "Zn", "Se", "Zn", "S", "Zn", "S", "Zn", "S", "Zn", "S", "Zn", "S", "Zn", "S", "Cd", "Se", "Zn", "S", "Zn", "S", "Zn", "S", "Zn", "Se", "Zn", "Se", "Zn", "Se", "Zn", "Se", "Zn", "Se", "Zn", "Se", "Ge", "Ge", "Ge", "Ge", "Ge", "Ge", "Ge", "Ge", "Ge", "Ge", "Ge", "Ge", "Ge", "Ge", "Ge", "Ge", "Ge", "Ge", "Ge", "Ge", "Ge", "Ge", "Ge", "Ge", "Ge", "Ge", "Ge", "Ge", "Ge", "Ge", "Ge", "Ge", "Ge", "Ge", "Ge", "Ge", "Ge", "Ge", "Ge", "Ge", "Ge", "Ge", "Ge", "Ge", "Ge", "Ge", "Ge", "Ge", "Ge", "Ge", "Ge", "Ge", "Ge", "Ge", "Ge", "Ge", "Ge", "Ge", "Ge", "Ge", "Ge", "Ge", "Ge", "Ge"], "positions_A": [[0.073, 0.058, 0.966], [0.028, 1.449, 2.868], [2.016, 2.771, 2.852], [1.978, 4.22, 0.981], [0.061, 0.072, 4.794], [0.039, 1.443, 6.731], [1.961, 2.831, 6.749], [2.088, 4.103, 4.784], [0.016, 5.587, 1.018], [0.028, 7.165, 2.764], [1.945, 8.541, 2.86], [1.985, 9.963, 0.981], [0.062, 5.606, 4.735], [0.028, 7.163, 6.817], [2.012, 8.613, 6.732], [1.977, 9.949, 4.776], [3.92, 11.282, 1.028], [3.967, 1.422, 2.858], [5.977, 2.703, 2.8], [6.019, 4.22, 0.983], [3.929, 0.002, 4.733], [3.979, 1.419, 6.742], [6.06, 2.761, 6.808], [5.905, 4.12, 4.787], [3.987, 5.513, 0.965], [3.961, 7.067, 2.87], [6.039, 8.421, 2.861], [6.0, 9.973, 0.978], [3.919, 5.559, 4.797], [3.955, 7.064, 6.728], [5.965, 8.485, 6.727], [6.007, 9.952, 4.775], [0.073, 0.058, 8.644], [0.028, 1.449, 10.546], [2.016, 2.771, 10.53], [1.978, 4.22, 8.659], [0.061, 0.072, 12.472], [0.039, 1.443, 14.409], [1.961, 2.831, 14.427], [2.088, 4.103, 12.461], [0.016, 5.587, 8.696], [0.028, 7.165, 10.442], [1.945, 8.541, 10.538], [1.985, 9.963, 8.658], [0.062, 5.606, 12.413], [0.028, 7.163, 14.495], [2.012, 8.613, 14.41], [1.977, 9.949, 12.454], [3.92, 11.282, 8.706], [3.967, 1.422, 10.536], [5.977, 2.703, 10.478], [6.019, 4.22, 8.661], [3.929, 0.002, 12.411], [3.979, 1.419, 14.42], [6.06, 2.761, 14.486], [5.905, 4.12, 12.465], [3.987, 5.513, 8.643], [3.961, 7.067, 10.548], [6.039, 8.421, 10.539], [6.0, 9.973, 8.656], [3.919, 5.559, 12.475], [3.955, 7.064, 14.406], [5.965, 8.485, 14.405], [6.007, 9.952, 12.453], [7.99, 0.0, 16.355], [7.99, 1.412, 18.352], [1.998, 2.825, 18.352], [1.998, 4.238, 16.355], [7.99, 0.0, 20.35], [7.99, 1.412, 22.347], [1.998, 2.825, 22.347], [1.998, 4.238, 20.35], [7.99, 0.0, 24.345], [7.99, 1.412, 26.343], [1.998, 2.825, 26.343], [1.998, 4.238, 24.345], [7.99, 0.0, 28.34], [7.99, 1.412, 30.338], [1.998, 2.825, 30.338], [1.998, 4.238, 28.34], [7.99, 5.65, 16.355], [7.99, 7.062, 18.352], [1.998, 8.475, 18.352], [1.998, 9.888, 16.355], [7.99, 5.65, 20.35], [7.99, 7.062, 22.347], [1.998, 8.475, 22.347], [1.998, 9.888, 20.35], [7.99, 5.65, 24.345], [7.99, 7.062, 26.343], [1.998, 8.475, 26.343], [1.998, 9.888, 24.345], [7.99, 5.65, 28.34], [7.99, 7.062, 30.338], [1.998, 8.475, 30.338], [1.998, 9.888, 28.34], [3.995, 0.0, 16.355], [3.995, 1.412, 18.352], [5.993, 2.825, 18.352], [5.993, 4.238, 16.355], [3.995, 0.0, 20.35], [3.995, 1.412, 22.347], [5.993, 2.825, 22.347], [5.993, 4.238, 20.35], [3.995, 0.0, 24.345], [3.995, 1.412, 26.343], [5.993, 2.825, 26.343], [5.993, 4.238, 24.345], [3.995, 0.0, 28.34], [3.995, 1.412, 30.338], [5.993, 2.825, 30.338], [5.993, 4.238, 28.34], [3.995, 5.65, 16.355], [3.995, 7.062, 18.352], [5.993, 8.475, 18.352], [5.993, 9.888, 16.355], [3.995, 5.65, 20.35], [3.995, 7.062, 22.347], [5.993, 8.475, 22.347], [5.993, 9.888, 20.35], [3.995, 5.65, 24.345], [3.995, 7.062, 26.343], [5.993, 8.475, 26.343], [5.993, 9.888, 24.345], [3.995, 5.65, 28.34], [3.995, 7.062, 30.338], [5.993, 8.475, 30.338], [5.993, 9.888, 28.34]]}, "superlattice_after_relaxing": {"cell_A": [[7.99, 0.0, 0.0], [0.0, 11.3, 0.0], [0.0, 0.0, 31.337]], "symbols": ["Zn", "S", "Zn", "S", "Zn", "S", "Zn", "S", "Zn", "S", "Zn", "S", "Cd", "Se", "Zn", "S", "Zn", "S", "Zn", "S", "Zn", "Se", "Zn", "Se", "Zn", "Se", "Zn", "Se", "Zn", "Se", "Zn", "Se", "Zn", "S", "Zn", "S", "Zn", "S", "Zn", "S", "Zn", "S", "Zn", "S", "Cd", "Se", "Zn", "S", "Zn", "S", "Zn", "S", "Zn", "Se", "Zn", "Se", "Zn", "Se", "Zn", "Se", "Zn", "Se", "Zn", "Se", "Ge", "Ge", "Ge", "Ge", "Ge", "Ge", "Ge", "Ge", "Ge", "Ge", "Ge", "Ge", "Ge", "Ge", "Ge", "Ge", "Ge", "Ge", "Ge", "Ge", "Ge", "Ge", "Ge", "Ge", "Ge", "Ge", "Ge", "Ge", "Ge", "Ge", "Ge", "Ge", "Ge", "Ge", "Ge", "Ge", "Ge", "Ge", "Ge", "Ge", "Ge", "Ge", "Ge", "Ge", "Ge", "Ge", "Ge", "Ge", "Ge", "Ge", "Ge", "Ge", "Ge", "Ge", "Ge", "Ge", "Ge", "Ge", "Ge", "Ge", "Ge", "Ge", "Ge", "Ge"], "positions_A": [[0.081, -0.029, 0.951], [0.032, 1.285, 2.916], [2.021, 2.593, 2.846], [1.989, 4.114, 0.997], [0.067, -0.093, 4.814], [0.039, 1.285, 6.732], [1.961, 2.671, 6.718], [2.087, 3.948, 4.76], [0.006, 5.538, 0.897], [0.032, 7.018, 2.758], [1.954, 8.371, 2.861], [1.993, 9.81, 0.976], [0.059, 5.449, 4.719], [0.027, 6.999, 6.806], [2.015, 8.44, 6.704], [1.979, 9.788, 4.764], [3.91, 11.249, 0.913], [3.965, 1.242, 2.872], [5.974, 2.512, 2.79], [5.999, 4.101, 0.999], [3.928, -0.164, 4.742], [3.981, 1.262, 6.734], [6.064, 2.602, 6.771], [5.904, 3.96, 4.752], [3.989, 5.487, 0.888], [3.96, 6.914, 2.904], [6.035, 8.244, 2.856], [5.991, 9.836, 0.976], [3.919, 5.396, 4.807], [3.961, 6.903, 6.729], [5.968, 8.325, 6.701], [6.011, 9.795, 4.751], [0.071, -0.112, 8.627], [0.029, 1.285, 10.52], [2.016, 2.603, 10.472], [1.979, 4.061, 8.62], [0.06, -0.112, 12.428], [0.025, 1.295, 14.369], [1.944, 2.762, 14.433], [2.082, 3.928, 12.392], [0.015, 5.422, 8.681], [0.028, 6.985, 10.443], [1.94, 8.366, 10.474], [1.985, 9.798, 8.614], [0.054, 5.424, 12.427], [0.016, 7.084, 14.467], [2.032, 8.559, 14.382], [1.974, 9.786, 12.359], [3.921, 11.113, 8.684], [3.967, 1.254, 10.515], [5.979, 2.531, 10.418], [6.019, 4.059, 8.619], [3.927, -0.185, 12.376], [3.984, 1.298, 14.378], [6.068, 2.695, 14.491], [5.902, 3.941, 12.392], [3.988, 5.35, 8.633], [3.96, 6.9, 10.544], [6.042, 8.248, 10.511], [6.0, 9.803, 8.63], [3.918, 5.36, 12.448], [3.972, 6.965, 14.339], [5.954, 8.479, 14.471], [6.009, 9.789, 12.404], [7.995, 0.071, 16.423], [7.988, 1.605, 18.349], [1.993, 3.018, 18.385], [1.983, 4.284, 16.299], [7.992, 0.161, 20.34], [7.993, 1.583, 22.342], [1.999, 2.997, 22.38], [1.999, 4.412, 20.387], [7.991, 0.176, 24.344], [7.988, 1.574, 26.349], [1.996, 2.985, 26.383], [1.996, 4.404, 24.383], [7.989, 0.186, 28.359], [7.999, 1.485, 30.427], [1.991, 2.907, 30.282], [1.996, 4.437, 28.362], [7.995, 5.698, 16.512], [7.99, 7.248, 18.398], [1.996, 8.655, 18.371], [2.007, 9.969, 16.312], [7.993, 5.822, 20.382], [7.993, 7.239, 22.367], [2.0, 8.65, 22.385], [2.002, 10.051, 20.378], [7.991, 5.82, 24.353], [7.987, 7.242, 26.332], [1.997, 8.65, 26.383], [1.998, 10.065, 24.382], [7.992, 5.846, 28.321], [7.989, 7.093, 30.405], [1.996, 8.518, 30.308], [1.999, 10.07, 28.392], [3.993, 0.054, 16.511], [3.998, 1.621, 18.385], [5.998, 3.027, 18.395], [6.01, 4.281, 16.303], [3.997, 0.17, 20.362], [3.995, 1.585, 22.358], [5.994, 2.994, 22.387], [5.995, 4.414, 20.4], [3.995, 0.175, 24.352], [3.996, 1.578, 26.348], [5.992, 2.992, 26.391], [5.995, 4.405, 24.387], [3.993, 0.194, 28.355], [3.982, 1.492, 30.42], [5.995, 2.888, 30.3], [5.991, 4.433, 28.381], [3.993, 5.672, 16.458], [4.001, 7.245, 18.349], [6.0, 8.666, 18.388], [5.985, 9.969, 16.33], [3.996, 5.825, 20.352], [3.995, 7.234, 22.353], [5.993, 8.646, 22.384], [5.991, 10.054, 20.391], [3.995, 5.817, 24.345], [3.996, 7.239, 26.329], [5.991, 8.655, 26.364], [5.993, 10.067, 24.37], [3.99, 5.849, 28.327], [3.992, 7.088, 30.423], [5.99, 8.493, 30.245], [5.988, 10.069, 28.365]]}, "run_times": ["r²SCAN+rVV10 relaxation of a strained layer in VASP, 2 runs (4 to 32 atoms): 65 to 1,781 s each on 16 vCPUs (AMD EPYC, Intel Xeon).", "r²SCAN and HSE06 levels of a strained layer in VASP, 2 runs (4 to 32 atoms): 246 to 2,332 s each on 16 vCPUs (AMD EPYC, Intel Xeon).", "r²SCAN levels of a strained layer, without and with spin–orbit coupling, in VASP, 2 runs (4 to 32 atoms): 62 to 664 s each on 16 vCPUs (AMD EPYC, Intel Xeon).", "r²SCAN relaxation of the superlattice in VASP (128 atoms): 2,924 s on 60 vCPUs (Intel Xeon)."]}